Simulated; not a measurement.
{"formula": "CeY3S6", "space_group": "P2_1/m", "property": "a calculation that gave no result", "of": {"calculation": "the electrons' response", "settings": {"functional": "hse06"}}, "method": {"name": "the electrons' response in HSE06, for the crystal as relaxed in r²SCAN", "program": "dft"}, "notes": ["The remaining notes are on the crystal's structure and ground state.", "r²SCAN leaves the 4f electron of trivalent Ce at the Fermi level, which can make an insulator a metal. A partly filled 4f shell has several states in r²SCAN, and a calculation can end in one that is up to 0.1 eV per atom above the lowest.", "Beside the open 4f shell of trivalent Ce, Eu or Yb, the gap in r²SCAN usually opens at the 4f levels, and was 4 to 8 times too narrow in our tests on five oxides.", "r²SCAN can choose the wrong magnetic order, or give one to a crystal that really has none."], "caution": "The crystal's structure or ground state is in some doubt; see the notes after the results.", "structure": {"cell": {"a": 11.098, "b": 4.008, "c": 11.361, "beta": 108.73}, "sites": [["Ce", "2e", 0.0487, 0.25, 0.1936], ["Y", "2e", 0.1611, 0.25, 0.5865], ["Y", "2e", 0.4408, 0.25, 0.3328], ["Y", "2e", 0.6797, 0.25, 0.0017], ["S", "2e", 0.1177, 0.25, 0.9627], ["S", "2e", 0.395, 0.25, 0.5589], ["S", "2e", 0.4775, 0.25, 0.1114], ["S", "2e", 0.7347, 0.25, 0.7721], ["S", "2e", 0.8046, 0.25, 0.2511], ["S", "2e", 0.9178, 0.25, 0.5935]], "relaxed_in": "r²SCAN", "starting_structure": "a calculated one from the Materials Project"}, "ground_state": {"method": "r²SCAN", "program": "dft", "energy_above_hull_meV_per_atom": 0, "magnetic_order": "antiferromagnetic", "kind_of_order_is_decided_in_this_method": false}, "notes_on_the_results": {"notes": ["The hybrid's run starts from a semilocal one with whole bands filled, and that did not reach self-consistency, as can happen where it has no gap.", "The remaining notes are on the crystal's structure and ground state.", "The magnetic order is undecided, since the lowest states are too close to rank with confidence.", "The gap depends on the order: in r²SCAN and on the same k-points, another state, with a net moment of 1.0 μB per formula unit, has a gap that is 0.09 eV narrower."]}, "run_times": {"this_calculation": ["HSE06 single point (40 atoms, 12 k-points, spin-polarised): 3.8 h on 16 vCPUs (Intel Xeon).", "HSE06 DFPT permittivity and Born charges with their ground state, with its SCF unconverged, 2 runs (40 atoms, 12 k-points, spin-polarised): 4.0 to 8.3 min each on 32 vCPUs (Intel Xeon).", "Together these used 67 vCPU-hours."]}}